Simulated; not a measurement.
{"formula": "TlPbSbBr6", "space_group": "P-31c", "property": "orbital make-up of the electronic states", "method": {"name": "r²SCAN+rVV10, with Löwdin's projections of the states", "program": "our DFT code", "known_error": "In our tests on 61 crystals, our DFT code and VASP agreed within 0.05 eV on a centre and 1 point on a share nine times in ten, but another choice of orbitals often changes a share by 10 to 60% of itself, and typically moves a centre by 0.1 eV, or by 0.3 for an early metal's d and 0.7 for a metal's p."}, "notes": ["Our DFT code projects the states on free atoms' orbitals, made orthogonal by Löwdin's method, and our own script averages over energy, so counts and shares are approximate.", "A shell's centre is the mean energy of the middle 80% of its filled states, over all its element's atoms, and its marks are the means around their 10% and 90% points. Its count includes its share of the bonds, so a formally empty shell has one too.", "Energies are from the valence-band top, and states are counted down to −17 eV. A shell may have gaps between its marks, so its centre is a mean and needn't be a level. Weight in a distant band can pull a mark far out, and the centre too.", "The shares of the highest filled and the lowest empty state are means over any states that are degenerate with them. Those within 0.3 eV can differ, since a flatter band nearby can outweigh that state.", "The rest of the states lies in shells that aren't named, such as most elements' outer s, or in no orbital, as between the atoms.", "These states are calculated without spin–orbit coupling, which would split Br 4p, Pb 6p, Sb 5p and Tl 6p.", "The remaining notes are on the crystal's structure and ground state.", "Without spin–orbit coupling, the gap in r²SCAN+rVV10 of a halide of Tl or Pb is typically about 10% too narrow.", "With spin–orbit coupling a gap in r²SCAN+rVV10 is usually too narrow, so it needn't be nearer the real one than the gap without."], "structure": {"cell": {"a": 7.51, "c": 13.662}, "sites": [["Tl", "2b", 0, 0, 0], ["Pb", "2c", "1/3", "2/3", 0.25], ["Sb", "2d", "2/3", "1/3", 0.25], ["Br", "12i", 0.0215, 0.3763, 0.6274]], "relaxed_in": "r²SCAN+rVV10", "starting_structure": "a calculated one from the Alexandria database"}, "values": {"filled_shells": {"Tl 6s": {"electrons_per_atom": 2.0, "centre_eV": -3.95, "lower_mark_eV": -5.2, "upper_mark_eV": -0.9}, "Tl 6p": {"electrons_per_atom": 0.8, "centre_eV": null, "lower_mark_eV": null, "upper_mark_eV": -1.7}, "Pb 6s": {"electrons_per_atom": 2.0, "centre_eV": -6.99, "lower_mark_eV": -8.3, "upper_mark_eV": -1.1}, "Pb 6p": {"electrons_per_atom": 1.4, "centre_eV": null, "lower_mark_eV": null, "upper_mark_eV": -2.3}, "Sb 5s": {"electrons_per_atom": 2.0, "centre_eV": -7.93, "lower_mark_eV": -11.6, "upper_mark_eV": -0.6}, "Sb 5p": {"electrons_per_atom": 2.1, "centre_eV": null, "lower_mark_eV": null, "upper_mark_eV": -3.3}, "Br 4p": {"electrons_per_atom": 5.4, "centre_eV": -2.32, "lower_mark_eV": -4.2, "upper_mark_eV": -1.1}}, "shares_within_0.3_eV_of_the_valence_band_top_percent": {"Br 4p": 68, "Tl 6s": 16, "Sb 5s": 12, "Pb 6s": 1, "Tl 6p": 1, "Sb 5p": 1, "the rest": 1}, "shares_within_0.3_eV_of_the_conduction_band_bottom_percent": {"Sb 5p": 42, "Pb 6p": 17, "Tl 6p": 16, "Br 4p": 15, "the rest": 10}, "shares_of_the_highest_filled_state_percent": {"Br 4p": 68, "Tl 6s": 18, "Sb 5s": 12, "Pb 6s": 2, "the rest": 1}, "shares_of_the_lowest_empty_state_percent": {"Sb 5p": 41, "Tl 6p": 20, "Pb 6p": 18, "Br 4p": 10, "the rest": 11}}, "ground_state": {"method": "r²SCAN+rVV10", "program": "our DFT code", "energy_above_hull_meV_per_atom": 52, "magnetic_order": "none"}, "notes_on_the_results": {"notes": ["Part of Tl 6p lies far down, among the s bands, which pull its lower mark down to −14.8 eV, and can pull its centre too, which comes out at −4.96 eV, so neither is given as a value.", "Part of Pb 6p lies far down, among the s bands, which pull its lower mark down to −14.7 eV, and can pull its centre too, which comes out at −4.34 eV, so neither is given as a value.", "Part of Sb 5p lies far down, among the s bands, which pull its lower mark down to −12.8 eV, and can pull its centre too, which comes out at −4.73 eV, so neither is given as a value."]}, "run_times": {"this_property": ["Our DFT code, r²SCAN+rVV10 single point with density of states (18 atoms, 48 k-points, 324-point k-mesh for the density of states): 50 s on 16 vCPUs (Intel Xeon)."]}}